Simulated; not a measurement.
{"formula": "Te2SeO7", "space_group": "Pmn2_1", "property": "Seebeck coefficient against doping and temperature", "of": {"carriers": "holes"}, "method": {"name": "Boltzmann equation at a constant relaxation time, on r²SCAN's bands with spin–orbit coupling and without rVV10", "program": "The DFT code and BoltzTraP2 26.3.1", "known_error": "In our only tests with gaps over 1 eV in r²SCAN, on three oxides and TiCoSb, whose gaps reach 2.2 eV, it fell short of all 14 measured coefficients, typically by a third. Our checks add no k-points between the lines that a note describes, so a value can occasionally be off by several times what they show, above all where many bands cross near an edge, as in a supercell."}, "notes": ["Each mass is that of one parabolic band with as many holes and the same conductivity or Seebeck coefficient.", "The values without an axis are for grains of all orientations side by side.", "While one sign of carrier conducts, the coefficient depends on how the relaxation time changes with energy, and not on its length. The second set of values has scattering in proportion to the density of states, which in doped crystals missed measurements by more, nearly always falling short, and sometimes had the wrong sign.", "The highest power factor is sought among the dopings of 10¹⁷ to 10²¹ per cm³ that give the coefficient the carriers' own sign, and leave the Fermi level within 0.5 eV of the gap.", "Doping only moves the Fermi level in the static crystal's bands, which is crude at 10²¹ per cm³. Phonon drag and polarons are left out, and whether the crystal can be so doped or so heated isn't calculated.", "The remaining notes are on the crystal's structure and ground state.", "The gap in r²SCAN+rVV10 is typically 20 to 30% too narrow, by our tests."], "structure": {"cell": {"a": 8.577, "b": 7.371, "c": 4.768}, "sites": [["Te", "4b", 0.2062, 0.1709, 0], ["Se", "2a", 0, 0.4595, 0.4315], ["O", "2a", 0, 0.103, 0.1293], ["O", "2a", 0, 0.3027, 0.6792], ["O", "2a", 0, 0.6649, 0.5561], ["O", "4b", 0.1588, 0.431, 0.2363], ["O", "4b", 0.2147, 0.9165, 0.8469]], "relaxed_in": "r²SCAN+rVV10", "starting_structure": "a calculated one from the Open Quantum Materials Database"}, "values": {"net_doping_per_cm3": [1e+18, 1e+19, 1e+20, 1e+21], "seebeck_coefficient_microvolt_per_K": {"300 K": [578, 381, 192, 53], "600 K": [664, 466, 271, 95], "900 K": [708, 510, 313, 125]}, "seebeck_coefficient_with_scattering_by_density_of_states_microvolt_per_K": {"300 K": [528, 330, 145, 32], "600 K": [614, 416, 222, 61], "900 K": [662, 464, 268, 85]}, "seebeck_coefficient_by_axis_microvolt_per_K": {"a": {"300 K": [578, 380, 192, 54], "600 K": [664, 466, 271, 95], "900 K": [707, 509, 312, 122]}, "b": {"300 K": [565, 367, 174, 9], "600 K": [630, 431, 234, 62], "900 K": [683, 485, 289, 124]}, "c": {"300 K": [585, 388, 200, 60], "600 K": [675, 477, 281, 102], "900 K": [716, 518, 321, 129]}}, "conductivity_over_relaxation_time_1e18_per_ohm_m_s": {"300 K": [0.015, 0.15, 1.5, 12], "600 K": [0.013, 0.13, 1.3, 10], "900 K": [0.011, 0.11, 1.1, 9.0]}, "conductivity_over_relaxation_time_by_axis_1e18_per_ohm_m_s": {"a": {"300 K": [0.025, 0.25, 2.4, 19], "600 K": [0.021, 0.21, 2.1, 17], "900 K": [0.018, 0.18, 1.7, 15]}, "b": {"300 K": [0.0065, 0.065, 0.62, 2.7], "600 K": [0.0046, 0.045, 0.43, 2.4], "900 K": [0.0033, 0.033, 0.32, 2.2]}, "c": {"300 K": [0.015, 0.15, 1.4, 13], "600 K": [0.014, 0.14, 1.3, 12], "900 K": [0.012, 0.12, 1.2, 10]}}, "fermi_level_below_the_valence_band_top_eV": {"300 K": [-0.11, -0.05, 0.02, 0.16], "600 K": [-0.28, -0.16, -0.03, 0.15], "900 K": [-0.47, -0.29, -0.11, 0.12]}, "conductivity_mass_in_electron_masses": {"300 K": [1.8, 1.9, 1.9, 2.5], "600 K": [2.1, 2.2, 2.2, 2.7], "900 K": [2.6, 2.6, 2.6, 3.1]}, "seebeck_mass_in_electron_masses": {"300 K": [1.9, 1.9, 1.9, 1.8], "600 K": [1.9, 1.9, 1.9, 1.7], "900 K": [1.8, 1.8, 1.7, 1.6]}, "highest_power_factor_over_relaxation_time_1e10_W_per_m_K2_s": {"300 K": 5.8, "600 K": 12, "900 K": 16}, "doping_at_that_power_factor_per_cm3": {"300 K": 2e+20, "600 K": 4e+20, "900 K": 5e+20}, "seebeck_coefficient_at_that_power_factor_microvolt_per_K": {"300 K": 145, "600 K": 166, "900 K": 179}, "gap_of_these_bands_eV": 3.61}, "ground_state": {"method": "r²SCAN+rVV10", "program": "dft", "energy_above_hull_meV_per_atom": 37, "magnetic_order": "none"}, "notes_on_the_results": {"notes": ["The bands have a gap of 3.61 eV, against a gap of 3.67 eV without spin–orbit coupling.", "Within 0.3 eV of their top, the valence bands have maxima at the zone-boundary point k = (0, 0.5, 0) (one valley). Here k is in the reciprocal axes of the conventional cell. Valleys with a barrier of under 15 meV between them count as one. Where two bands cross, the interpolation can make the crossing look like a valley.", "The sums count the calculated bands' states within 1.2 eV of the band edges, with BoltzTraP2's limit on the Fermi function's argument (fd._FD_XMAX) set to 60. For the second set, our script finds the mean squared velocity at each energy in bins of 0.005 meV, on up to eight randomly shifted k-meshes.", "BoltzTraP2 interpolated the bands from 517 k-points that symmetry leaves distinct, and misses further points near the edges by about 1 meV. The crystal's lattice planes lie up to 8.6 Å apart, so each k-point near a band edge was put on a line of 12 across the zone, at right angles to those planes. As a check, the sums were repeated with lines of half as many, and with a Fourier series that is smoother from one line to the next, each time with other random shifts. That changes the given tables of Seebeck coefficients and conductivities by 2% or less, with a coefficient's size taken as at least 86 μV/K and at most 500."]}, "run_times": {"this_property": ["r²SCAN single point, 2 runs (20 atoms): 11 s (45 k-points) and 34 s (144 k-points) on 4 vCPUs (Intel Xeon).", "r²SCAN single point with band energies, 2 runs (20 atoms, 45 k-points): 14 s (bands at 47 k-points) and 17 s (bands at 64 k-points) on 16 vCPUs (AMD EPYC).", "r²SCAN single point with band energies (20 atoms, 45 k-points, bands at 10 k-points): 23 s on 4 vCPUs (AMD EPYC).", "r²SCAN+SOC single point with band energies, 3 runs (20 atoms, 45 k-points): from 26 s (bands at 23 k-points) to 94 s (bands at 145 k-points) on 16 vCPUs (AMD EPYC), summing to 2.8 min.", "r²SCAN+SOC single point with band energies, 2 runs (20 atoms, 45 k-points): 2.5 min (bands at 180 k-points) and 6.3 min (bands at 179 k-points) on 16 vCPUs (Intel Xeon).", "BoltzTraP2, band interpolation and Boltzmann transport, 3 runs (20 atoms, 22 bands): from 21 s to 23 s (both of those: 517 irreducible k-points) on 4 vCPUs (AMD EPYC), summing to 67 s.", "BoltzTraP2, band interpolation and search for valleys (20 atoms, 22 bands, 164 irreducible k-points): 3 s on 4 vCPUs (AMD EPYC).", "Together these used 3.4 vCPU-hours."]}}